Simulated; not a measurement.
{"material": "amorphous Sb₃₇Ge₃₂S₃₁", "family": "selector and phase-change alloys", "design": {"base": "Ge", "second": "S", "second_percent": 31, "third": "Sb", "third_percent": 37, "fourth": null, "fourth_percent": 0}, "nominal_atomic_percent": {"Ge": 32.0, "S": 31.0, "Sb": 37.0}, "method": "One cell of this glass, which learned potentials quenched from the melt and DFT then relaxed. One cell's values scatter about the glass's. The melts were cooled under a load, which was chosen to bring six trial glasses near their measured densities. So fast a quench leaves more disorder than a real glass has, and the composition may really crystallise or unmix. The cells were relaxed in r²SCAN+rVV10 at one k-point, without spin, first by VASP and then more tightly by our DFT code, which moved this cell's atoms by up to 0.08 Å. The density, the neighbours, the spectrum and HSE06's levels are our DFT code's, of the cells as it left them. The moduli, the formation energy and any dielectric constant are VASP's, of the cells as VASP had left them. A cell counts as relaxed if no force is over 0.15 eV/Å. A learned potential proposes how the ions follow a strain or a field, and directions in which it slides are pinned. That can leave one cell's modulus a fifth too high. The moduli are Voigt's averages, an upper bound. Neighbours are counted within 0.4 Å of the sum of their covalent radii but not across four-membered rings, and their means are over the atoms. The mean bond length averages each kind of bond's median. The formation energy is from the elements' crystals and molecules, whose runs had their own cutoff and k-meshes, with no correction. The electrons' responses are plain r²SCAN's. The spectrum is our DFT code's, of independent electrons on a 2×2×2 mesh, with the empty bands raised by HSE06's shift. Tauc's line is fitted where α is 100,000 to 400,000 per cm. The index is at 1550 nm, from that spectrum alone. The index leaves out the defects' absorption, below the Tauc gap or under 0.25 eV in r²SCAN. A nearly gapless cell's index can be a fifth from the others'. In plain r²SCAN this cell's gap is 0.31 eV at Γ, but 0.16 eV on the spectrum's mesh, so a gap at Γ overstates its band gap.", "check_against_measurements": {"summary": "Against measurements on chalcogenide films and glasses, this method's mean error, and its root-mean-square error in a change, were: density 3% low and 4% (32 cases, and 1 with no value); Young's modulus 14% low and 20% (32 cases); index 7% high and 11% (18 cases); dielectric constant κ 4% high and 24% (8 cases, and 2 with no value); Tauc gap 22% low and 29% (27 cases). Over amorphous materials of all sorts, they were 1% high and 2% for 50 bond lengths, and 1% high and 13% for 53 coordination numbers. Between like materials the Tauc gap did no better than predicting no change. There were too few cases to judge dielectric constant κ. No formation energy or thermal conductivity was compared. The check didn't have our DFT code's relaxation, spectra and levels, so the errors with those are untested.", "properties": {"density": {"bar": "met", "least_change_taken_as_resolved": "10%"}, "Young's modulus": {"bar": "missed, with an error in a change of 20%, against a bar of 13% and 44% for predicting no change", "least_change_taken_as_resolved": "22%"}, "refractive index": {"bar": "missed, with an error in a change of 11%, against a bar of 3.5% and 22% for predicting no change", "least_change_taken_as_resolved": "13%"}, "mean bond length": {"bar": "missed, with an error in a change of 2.7% among films, against a bar of 2% and 22% for predicting no change", "least_change_taken_as_resolved": "4%"}, "mean coordination number": {"bar": "missed, with an error in a change of 13% (15% among films), against a bar of 10% and 69% for predicting no change", "least_change_taken_as_resolved": "17%"}}, "failed": {"Tauc gap, between like materials": "an error in a change of 29%, against a bar of 9% and 24% for predicting no change"}}, "atoms_in_the_cell": {"Ge": 31, "S": 30, "Sb": 36}, "density_g_per_cm3": 4.778, "youngs_modulus_gpa": null, "mean_coordination": 3.01, "mean_bond_length_angstrom": 2.552, "formation_energy_ev_per_atom": -0.036, "refractive_index": null, "tauc_gap_ev": null, "bulk_modulus_gpa": null, "shear_modulus_gpa": null, "hse06_gap_between_levels_at_gamma_ev": 0.428, "failures": ["It gave no response to a field. As VASP had left it, its gap in r²SCAN is under 0.25 eV, which is too narrow for a finite field."], "structure_from_the_learned_potential": {"cubic_cell_side_angstrom": 13.783, "positions_angstrom": {"Ge": [[9.009, 10.012, 7.847], [6.299, 8.729, 4.565], [3.227, 6.512, 9.894], [5.584, 9.422, 2.298], [3.639, 4.986, 0.822], [12.167, 5.589, 6.943], [1.477, 3.938, 2.705], [4.013, 2.141, 3.437], [9.63, 0.086, 12.077], [3.679, 4.469, 11.248], [13.01, 6.124, 12.501], [3.802, 0.587, 11.738], [2.63, 1.808, 13.522], [8.318, 2.432, 8.82], [10.992, 3.564, 13.334], [2.311, 10.304, 0.557], [3.311, 8.514, 1.998], [13.703, 13.605, 12.038], [7.518, 13.577, 10.694], [2.072, 12.772, 11.092], [11.393, 10.394, 7.995], [2.985, 10.688, 12.058], [5.715, 5.171, 4.306], [11.005, 7.341, 13.36], [9.788, 7.681, 5.651], [11.006, 2.013, 11.358], [2.651, 12.333, 8.758], [6.082, 10.656, 6.099], [9.687, 13.443, 6.777], [9.423, 5.454, 13.468], [8.926, 0.91, 0.633]], "S": [[0.039, 4.92, 4.12], [1.844, 2.081, 9.004], [10.531, 5.594, 5.391], [1.225, 7.107, 12.677], [7.172, 2.157, 10.692], [4.301, 2.582, 1.155], [12.975, 4.396, 0.201], [7.843, 0.487, 7.773], [2.159, 5.632, 8.107], [8.331, 5.182, 11.556], [10.487, 2.787, 9.246], [2.059, 3.884, 12.718], [8.269, 7.764, 4.0], [7.532, 4.133, 7.593], [7.733, 10.582, 9.573], [6.02, 5.512, 2.077], [5.305, 6.457, 8.977], [12.96, 5.141, 10.473], [10.672, 2.218, 1.366], [7.434, 2.543, 0.112], [5.254, 5.173, 12.739], [1.8, 1.726, 3.604], [8.634, 7.794, 7.581], [3.632, 4.205, 4.322], [2.245, 10.203, 8.211], [4.911, 12.561, 8.827], [13.173, 1.664, 10.86], [5.254, 10.799, 11.972], [4.993, 7.032, 5.324], [10.121, 1.386, 5.395]], "Sb": [[8.17, 4.189, 1.768], [5.518, 12.121, 2.256], [9.985, 9.021, 11.626], [2.267, 0.582, 7.084], [13.633, 9.62, 13.601], [5.383, 7.808, 12.443], [0.038, 8.261, 2.285], [9.973, 10.482, 2.08], [4.249, 2.338, 9.605], [2.11, 12.523, 1.955], [12.643, 8.497, 9.316], [11.543, 12.018, 11.949], [7.994, 13.431, 3.024], [4.39, 4.717, 7.535], [0.373, 0.716, 0.753], [5.848, 13.074, 12.845], [8.424, 10.56, 13.485], [1.81, 8.779, 10.48], [11.779, 9.487, 5.509], [7.745, 7.41, 10.701], [12.494, 1.474, 4.682], [11.018, 7.791, 2.18], [0.024, 3.595, 6.193], [6.174, 1.139, 4.816], [0.26, 10.885, 3.577], [11.744, 13.01, 8.451], [10.976, 6.092, 9.31], [13.77, 7.742, 6.695], [13.595, 13.098, 6.217], [4.161, 11.989, 4.864], [2.641, 9.54, 4.493], [5.423, 10.173, 8.679], [8.613, 11.29, 5.532], [7.818, 3.574, 5.111], [7.319, 8.172, 0.733], [12.15, 11.876, 0.945]]}}, "structure_relaxed_by_dft": {"cubic_cell_side_angstrom": 13.821, "positions_angstrom": {"Ge": [[9.104, 10.011, 7.846], [6.457, 8.764, 4.482], [3.026, 6.523, 9.887], [5.661, 9.506, 2.25], [3.501, 5.006, 0.738], [12.245, 5.557, 6.992], [1.504, 4.02, 2.741], [4.024, 2.229, 3.46], [9.612, 0.073, 12.208], [3.578, 4.486, 11.227], [13.079, 6.115, 12.591], [3.877, 0.591, 11.729], [2.714, 1.764, 13.581], [8.3, 2.466, 8.808], [10.98, 3.549, 13.417], [2.368, 10.382, 0.641], [3.379, 8.538, 2.028], [13.733, 13.661, 12.108], [7.654, 13.645, 10.629], [2.071, 12.86, 11.113], [11.498, 10.368, 8.062], [2.999, 10.81, 12.156], [5.72, 5.262, 4.242], [11.043, 7.381, 13.327], [9.832, 7.642, 5.677], [10.986, 2.0, 11.457], [2.638, 12.315, 8.792], [6.274, 10.677, 6.037], [9.741, 13.493, 6.828], [9.466, 5.475, 13.442], [8.908, 0.944, 0.752]], "S": [[13.785, 4.927, 4.091], [1.751, 1.996, 9.006], [10.591, 5.559, 5.454], [1.265, 7.046, 12.87], [7.113, 2.148, 10.634], [4.332, 2.633, 1.179], [12.959, 4.399, 0.256], [7.842, 0.544, 7.681], [2.091, 5.526, 8.079], [8.263, 5.212, 11.584], [10.49, 2.738, 9.287], [2.038, 3.804, 12.77], [8.338, 7.62, 3.979], [7.531, 4.224, 7.639], [7.789, 10.642, 9.538], [6.037, 5.55, 2.019], [5.162, 6.49, 9.081], [13.066, 5.12, 10.554], [10.69, 2.251, 1.454], [7.517, 2.638, 0.109], [5.171, 5.213, 12.726], [1.813, 1.824, 3.661], [8.652, 7.803, 7.581], [3.64, 4.296, 4.339], [2.203, 10.167, 8.34], [4.908, 12.567, 8.68], [13.167, 1.716, 11.006], [5.253, 10.804, 11.793], [5.113, 7.118, 5.332], [10.204, 1.439, 5.512]], "Sb": [[8.224, 4.28, 1.786], [5.515, 12.228, 2.289], [9.983, 9.036, 11.58], [2.219, 0.502, 7.093], [13.681, 9.719, 13.689], [5.355, 7.814, 12.438], [0.064, 8.268, 2.256], [9.973, 10.478, 2.065], [4.188, 2.32, 9.519], [2.108, 12.571, 2.084], [12.754, 8.393, 9.28], [11.566, 12.086, 12.072], [7.916, 13.593, 3.194], [4.392, 4.779, 7.539], [0.445, 0.719, 0.775], [5.961, 13.042, 12.684], [8.469, 10.563, 13.471], [1.738, 8.851, 10.632], [11.805, 9.477, 5.514], [7.734, 7.434, 10.71], [12.519, 1.446, 4.703], [11.062, 7.821, 2.138], [0.058, 3.578, 6.159], [6.084, 1.24, 4.967], [0.32, 10.835, 3.653], [11.797, 13.007, 8.541], [11.056, 5.984, 9.378], [0.012, 7.719, 6.656], [13.563, 13.103, 6.281], [4.263, 12.012, 4.885], [2.748, 9.563, 4.517], [5.514, 10.185, 8.602], [8.803, 11.344, 5.477], [7.745, 3.651, 5.145], [7.296, 8.194, 0.661], [12.205, 11.921, 1.043]]}}, "structure_as_vasp_had_left_it": {"cubic_cell_side_angstrom": 13.829, "positions_angstrom": {"Ge": [[9.113, 10.021, 7.847], [6.45, 8.763, 4.502], [3.092, 6.531, 9.898], [5.659, 9.504, 2.264], [3.496, 5.012, 0.739], [12.253, 5.559, 7.01], [1.505, 4.027, 2.74], [4.016, 2.216, 3.461], [9.61, 0.071, 12.214], [3.611, 4.478, 11.229], [13.084, 6.127, 12.592], [3.872, 0.587, 11.736], [2.707, 1.77, 13.585], [8.297, 2.462, 8.804], [10.982, 3.558, 13.409], [2.37, 10.375, 0.63], [3.376, 8.528, 2.025], [13.74, 13.668, 12.103], [7.646, 13.654, 10.633], [2.069, 12.86, 11.111], [11.511, 10.375, 8.072], [2.996, 10.798, 12.146], [5.718, 5.259, 4.239], [11.046, 7.397, 13.338], [9.839, 7.642, 5.696], [10.989, 1.994, 11.46], [2.643, 12.325, 8.787], [6.276, 10.684, 6.051], [9.744, 13.496, 6.833], [9.466, 5.489, 13.435], [8.912, 0.945, 0.754]], "S": [[13.794, 4.938, 4.098], [1.755, 1.994, 9.005], [10.601, 5.557, 5.462], [1.268, 7.06, 12.864], [7.103, 2.156, 10.634], [4.335, 2.626, 1.179], [12.965, 4.407, 0.25], [7.833, 0.536, 7.68], [2.124, 5.541, 8.095], [8.263, 5.243, 11.566], [10.489, 2.727, 9.287], [2.046, 3.816, 12.766], [8.335, 7.619, 4.0], [7.55, 4.227, 7.629], [7.806, 10.681, 9.542], [6.039, 5.554, 2.017], [5.227, 6.449, 9.079], [13.061, 5.124, 10.557], [10.682, 2.277, 1.456], [7.52, 2.639, 0.095], [5.195, 5.203, 12.747], [1.797, 1.823, 3.655], [8.654, 7.805, 7.606], [3.634, 4.291, 4.338], [2.239, 10.167, 8.326], [4.915, 12.583, 8.69], [13.175, 1.723, 11.004], [5.256, 10.796, 11.789], [5.099, 7.11, 5.34], [10.208, 1.452, 5.533]], "Sb": [[8.23, 4.278, 1.782], [5.507, 12.235, 2.293], [9.99, 9.067, 11.595], [2.221, 0.505, 7.083], [13.684, 9.713, 13.672], [5.346, 7.801, 12.483], [0.06, 8.273, 2.251], [9.982, 10.508, 2.078], [4.204, 2.295, 9.513], [2.117, 12.577, 2.068], [12.735, 8.401, 9.331], [11.571, 12.088, 12.059], [7.911, 13.61, 3.208], [4.407, 4.756, 7.537], [0.431, 0.719, 0.77], [5.951, 13.039, 12.696], [8.461, 10.584, 13.494], [1.757, 8.846, 10.607], [11.826, 9.471, 5.525], [7.719, 7.479, 10.724], [12.522, 1.464, 4.704], [11.055, 7.833, 2.15], [0.07, 3.587, 6.171], [6.07, 1.239, 4.993], [0.315, 10.85, 3.644], [11.805, 13.019, 8.551], [11.037, 5.98, 9.386], [0.021, 7.724, 6.703], [13.563, 13.108, 6.274], [4.255, 12.015, 4.897], [2.736, 9.556, 4.519], [5.523, 10.196, 8.625], [8.808, 11.348, 5.466], [7.752, 3.647, 5.131], [7.316, 8.196, 0.682], [12.225, 11.931, 1.031]]}}, "notes_on_the_results": {"why_null": "Values of refractive_index and tauc_gap_ev that aren't known to be sound are left out. Values of youngs_modulus_gpa, bulk_modulus_gpa and shear_modulus_gpa that aren't known to be sound are left out."}, "run_times": ["melt and quench on a learned NEP in LAMMPS, and an anneal on PET-MAD-S 1.6, 6 runs (97 to 103 atoms): 974 to 1,305 s each on 4 vCPUs (AMD EPYC).", "r²SCAN+rVV10 relaxation in our DFT code, 6 runs (97 to 103 atoms): 46 to 67 s each on 8 vCPUs (AMD EPYC).", "r²SCAN optical spectrum and HSE06 levels in our DFT code, 6 runs (97 to 103 atoms): 92 to 116 s each on 16 vCPUs (AMD EPYC)."]}